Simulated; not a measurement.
{"formula": "Pt2SnGe2", "space_group": "C2/m", "property": "optical response and colour of a metal", "method": {"name": "r²SCAN", "program": "dft", "known_error": "In our tests on 21 metals, its reflectance near 633 nm missed the measured one by 4 percentage points in the median, but by 19 to 28 in copper, TiN and AuAl₂, and in an earlier test by 38 in VN."}, "notes": ["The spectrum is that of independent particles, without local fields or spin–orbit coupling. The free electrons' damping isn't calculated, but taken as 0.1 eV. The transitions between bands are smeared by 0.1 eV, and their lifetimes, which would smooth peaks and dips, are left out.", "A reflectance is a flat surface's at normal incidence, and the colour is that of its mirror reflection in daylight. They and ε are means over polarisations. The film is free-standing and has that mean ε, and the sunlight is AM1.5G. The sphere is far smaller than the wavelength, and a value for a range is a mean over photon energy. The dip is the lowest clear local minimum from 390 to 750 nm, and its place is only rough.", "The lowest plasmon is taken as the first energy at which ε₁ rises through zero with an ε₂ under 2, or under 5 if that zero is sharp. The strongest peak of energy loss can lie far higher. Over 8 eV ε₁ often grazes zero, so the plasmon can be many eV wide, and another zero could have counted. Its energy hasn't been tested against measurement."], "structure": {"cell": {"a": 8.832, "b": 3.709, "c": 5.953, "beta": 103.44}, "sites": [["Pt", "4i", 0.2563, 0, 0.8128], ["Sn", "2a", 0, 0, 0], ["Ge", "4i", 0.357, 0, 0.4487]], "relaxed_in": "r²SCAN", "starting_structure": "a calculated one from the Alexandria database"}, "values": {"unscreened_plasma_energy_of_free_electrons_eV": 5.41, "least_unscreened_plasma_energy_over_polarisations_eV": 4.85, "polarisation_of_plasmon_and_onset": "in the direction in which the crystal conducts best", "lowest_plasmon_eV": 18.2, "interband_onset_eV": null, "reflectance_percent": {"450 nm": 50, "550 nm": 52, "633 nm": 53, "650 nm": 54}, "permittivity_at_633_nm": {"ε1": 0.77, "ε2": 22}, "dip_in_reflectance": {"wavelength_nm": 440, "reflectance_percent": 50}, "interband_ε2": {"0.5 eV": 32, "0.75 eV": 29, "1 eV": 26, "1.25 eV": 24, "1.5 eV": 26, "2 eV": 21, "3 eV": 18, "5 eV": 8.4}, "colour_CIELAB": {"L*": 78, "a*": -1, "b*": 1, "C*": 2}, "sunlight_absorbed_by_an_opaque_piece_percent": 41, "daylight_through_a_10_nm_film_percent": 22, "width_of_hyperbolic_range_eV": 0.0, "absorption_of_a_small_sphere_in_water_um2_per_um3": {"400 to 700 nm": 13, "700 to 1350 nm": 5.3}, "mean_interband_ε2_from_800_to_2500_nm": 27}, "ground_state": {"method": "r²SCAN", "program": "dft", "energy_above_hull_meV_per_atom": 59, "magnetic_order": "none"}, "notes_on_the_results": {"notes": ["The free electrons' plasma energy is 5.41 eV (5.9 along b, 5.4 at 38° from a and 4.8 at 25° from c). The plasmon is given for light polarised in the direction in which the crystal conducts best. That polarisation's ε₁ first rises through zero at 1.62 eV, but with an ε₂ of 20 that is too damped to count as a plasmon. The lowest zero that is sharp, or has little loss, is the plasmon at 18.20 eV.", "Up to 8 eV, the mean ε₂ of the transitions between bands has a local peak of 32 at 0.6 eV. For light polarised in the direction in which the crystal conducts best, the ε₂ of the transitions between bands is already over 1 at 0.3 eV, the lowest energy that is looked at, so no onset is given. A clear window, in which it stays under 1 just above the plasmon, is looked for only where the plasmon lies under 5 eV.", "At 633 nm, by axis, ε is −1.3 + 22i at 52° from a, 1.1 + 23i at 38° from c and 2.5 + 20i along b. Depending on the polarisation, the reflectance runs from 47 to 61%, a contrast of 13 points by the unrounded values.", "The absorption of a small sphere of it in water has no strong, clear peak between 0.5 and 5 eV, but rises to 65 μm² per μm³ by 5 eV. The sphere's plasmon needs ε₁ near −3.5 and a small ε₂.", "From 0.80 eV to 3.79 eV, ε₁ is negative for one polarisation and positive for another. But to count as hyperbolic it has to be larger in size than ε₂ in both, and no such range is 0.05 eV wide. Within that stretch it comes nearest at 1.19 eV, where ε is −11 + 19i along b and 15 + 28i at 24° from a."]}, "run_times": {"this_property": ["r²SCAN single point with independent-particle optics (5 atoms, 720 k-points, 180-point k-mesh for the optics, 79 bands, k·p interpolation between the k-points): 70 s on 4 vCPUs (AMD EPYC)."]}}